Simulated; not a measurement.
{"formula": "Y4InGaO", "space_group": "Cmcm", "property": "plasma frequency and Fermi velocity", "method": {"name": "r²SCAN", "program": "The DFT code and BoltzTraP2 26.3.1", "known_error": "In our tests on 28 metals, its plasma frequencies missed the measured ones by 13% in the median and were mostly too high, most of all in the magnets Fe and FeSn, at 1.7 and 2.6 times the measured."}, "notes": ["BoltzTraP2 interpolated the bands from 1845 irreducible k-points. The sums over the Fermi surface are at 300 K, without spin–orbit coupling. The plasma frequency is Drude's, unscreened. All electrons are taken to have one mean free path λ, which isn't calculated. Correlations that make electrons heavier are left out."], "caution": "Some of these results are doubtful; see the notes after them.", "values": {"plasma_frequency_eV": 1.35, "rms_fermi_velocity_1e5_m_per_s": 3.27, "resistivity_times_mean_free_path_1e-16_ohm_m2": 94.8, "lowest_plasma_frequency_eV": 1.18, "highest_plasma_frequency_eV": 1.61, "resistivity_times_mean_free_path_along_best_axis_1e-16_ohm_m2": 69.2, "resistivity_times_mean_free_path_along_worst_axis_1e-16_ohm_m2": 118}, "structure": {"cell": {"a": 6.462, "b": 16.218, "c": 6.475}, "sites": [["Y", "4c", 0, 0.0682, 0.25], ["Y", "4c", 0, 0.4162, 0.25], ["Y", "8d", 0.25, 0.25, 0], ["In", "4c", 0, 0.6095, 0.25], ["Ga", "4c", 0, 0.8825, 0.25], ["O", "4c", 0, 0.2619, 0.25]], "relaxed_in": "r²SCAN", "starting_structure": "a calculated one from the Alexandria database"}, "ground_state": {"method": "r²SCAN", "program": "dft", "energy_above_hull_meV_per_atom": 77, "magnetic_order": "none"}, "notes_on_the_results": {"notes": ["The plasma frequency is 1.61 eV along b, 1.22 along c and 1.18 along a, with a root mean square of 1.35. On their own k-mesh, these sums have 0.16 states per eV and atom at the Fermi level.", "The resistivity times λ is 69.2 × 10⁻¹⁶ Ω m² along b, 114 along c and 118 along a, with a harmonic mean of 94.8.", "In this method it has few carriers, whose number rests on a slight overlap of the bands, so these figures are only rough.", "The remaining notes are on the crystal's structure and ground state.", "The ground state's bands, in r²SCAN, touch or overlap only slightly, and that functional can close a real gap."]}, "run_times": {"this_property": ["r²SCAN single point with band energies, 9 runs (14 atoms, 144 k-points): from 13 s (bands at 42 k-points) to 60 s (bands at 707 k-points) on 16 vCPUs, summing to 5.0 min.", "BoltzTraP2, band interpolation and Boltzmann transport, 5 runs (14 atoms): from 2 s (7 bands, 42 irreducible k-points) to 22 s (8 bands, 1,845 irreducible k-points) on 4 vCPUs (AMD EPYC), summing to 36 s.", "Together these used 82 vCPU-minutes."]}}